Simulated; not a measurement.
{"formula": "K2Co(OH)6", "space_group": "R-3", "property": "band gap", "method": {"name": "HSE06, without phonons or spin–orbit coupling", "program": "dft", "known_error": "In our tests on 44 magnetic insulators of 3d metals, HSE06 missed the measured gap, mostly an edge of absorption, by 0.7 eV on average, and was usually too wide."}, "notes": ["Whether the gap is direct is judged in the zone of the magnetic cell, which is twice as large as the crystal's primitive cell and folds its bands.", "Excitations within a partly filled d shell can absorb light far below this gap.", "The remaining notes are on the crystal's structure and ground state.", "r²SCAN+U can choose the wrong magnetic order, or give one to a crystal that really has none."], "caution": "The crystal's structure or ground state is in some doubt; see the notes after the results.", "values": {"band_gap_eV": 3.5, "gap_type": "indirect, but nearly direct", "least_direct_gap_eV": 3.52, "sizes_of_the_largest_moments_within_atomic_spheres_μB": {"Co": 1.02}}, "structure": {"cell": {"a": 6.35, "c": 12.235}, "sites": [["K", "6c", 0, 0, 0.2879], ["Co", "3a", 0, 0, 0], ["O", "18f", 0.0601, 0.4727, 0.7548], ["H", "18f", 0.0269, 0.586, 0.7944]], "relaxed_in": "r²SCAN+U (U = 2.3 eV on Co)", "starting_structure": "a calculated one from the Open Quantum Materials Database"}, "ground_state": {"method": "r²SCAN+U", "program": "dft", "energy_above_hull_meV_per_atom": 21, "band_gap_eV": 2.18, "magnetic_order": "antiferromagnetic", "kind_of_order_is_decided_in_this_method": false}, "notes_on_the_results": {"notes": ["The remaining notes are on the crystal's structure and ground state.", "The magnetic order is undecided, since the lowest states are too close to rank with confidence.", "The gap depends on the order: in r²SCAN+U and on the same k-points, another state, with a net moment of 1.0 μB per formula unit, has a gap that is 0.12 eV narrower."]}, "run_times": {"this_property": ["HSE06 single point with band energies (30 atoms, 25 k-points, bands at 4 k-points, spin-polarised): 51 s on 16 vCPUs (Intel Xeon)."]}}